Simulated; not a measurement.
{"formula": "C5H6N3Br", "space_group": "P-1", "property": "spin–orbit splittings at the band edges", "method": {"name": "r²SCAN with spin–orbit coupling", "program": "dft", "known_error": "In our tests on 11 semiconductors with no atom heavier than tellurium, r²SCAN's split-off energies were typically 5% under the measured ones (in Carrier and Wei, arXiv:cond-mat/0403409), while its gaps are usually too narrow, and its spin splittings have had only one test against measurement (Sakano et al., arXiv:1205.3005)."}, "notes": ["The bands, and so the gap, were made self-consistent with spin–orbit coupling, with no atom moved.", "The crystal has an inversion, which with time reversal keeps every level twofold, so no band's spins are split.", "Coordinates of k are in the reciprocal axes of the conventional cell.", "The remaining notes are on the crystal's structure and ground state.", "In a crystal of molecules, the gap in r²SCAN+rVV10 was typically 35 to 45% narrower than by G₀W₀ in our tests."], "values": {"r²SCAN_gap_without_the_coupling_eV": 2.89, "r²SCAN_gap_with_the_coupling_eV": 2.89, "valence_top_at": "zone-boundary point k = (0.5, 0.5, 0.5)", "conduction_bottom_at": "zone-boundary point k = (0.5, −0.5, 0)", "valence_spin_splitting_meV": 0, "valence_spin_splitting_coefficient_α_eV_Å": 0, "conduction_spin_splitting_meV": 0, "conduction_spin_splitting_coefficient_α_eV_Å": 0}, "structure": {"cell": {"a": 3.845, "b": 9.418, "c": 9.921, "alpha": 65.48, "beta": 83.9, "gamma": 94.62}, "sites": [["C", "2i", 0.0247, 0.0115, 0.2305], ["C", "2i", 0.1277, 0.1481, 0.0993], ["C", "2i", 0.1532, 0.7132, 0.7908], ["C", "2i", 0.1762, 0.9777, 0.6505], ["C", "2i", 0.4353, 0.56, 0.6758], ["H", "2i", 0.1664, 0.4771, 0.9009], ["H", "2i", 0.2848, 0.1466, 0.0023], ["H", "2i", 0.2729, 0.0806, 0.5458], ["H", "2i", 0.3123, 0.3626, 0.3649], ["H", "2i", 0.2873, 0.5898, 0.5815], ["H", "2i", 0.5165, 0.5618, 0.287], ["N", "2i", 0.0381, 0.2857, 0.0867], ["N", "2i", 0.2403, 0.5746, 0.801], ["N", "2i", 0.2629, 0.8409, 0.6596], ["Br", "2i", 0.1516, 0.8152, 0.2484]], "relaxed_in": "r²SCAN+rVV10", "starting_structure": "a measured one from the Crystallography Open Database"}, "ground_state": {"method": "r²SCAN+rVV10", "program": "dft", "energy_above_hull_meV_per_atom": 280, "magnetic_order": "none"}, "notes_on_the_results": {"notes": ["Without the coupling, neither edge is a threefold level that lies clear of the other bands, so no split-off energy is given.", "The remaining notes are on the crystal's structure and ground state.", "Its volume ends 6% smaller than in the measured structure from which it began. The calculation leaves out thermal and zero-point expansion."]}, "run_times": {"this_property": ["r²SCAN single point, 2 runs (30 atoms): 6 s (36 k-points) and 9 s (160 k-points) on 16 vCPUs (AMD EPYC).", "r²SCAN single point with band energies, 2 runs (30 atoms, 36 k-points): 5 s (bands at 45 k-points) and 9 s (bands at 130 k-points) on 16 vCPUs (AMD EPYC).", "r²SCAN+SOC single point with band energies (30 atoms, 36 k-points, with a search for the band edges over many further k-points): 8 s on 16 vCPUs (AMD EPYC).", "Together these used 9.9 vCPU-minutes."]}}